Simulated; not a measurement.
{"material": "amorphous Nb₀.₆Zr₀.₄O₂.₃ on GaN", "family": "amorphous insulators on GaN and silicon carbide", "design": {"channel": "GaN", "host": "Nb", "guest": "Zr", "share": 0.4, "nitrogen": 0}, "what": "one cell of amorphous Nb₀.₆Zr₀.₄O₂.₃", "formula": "Nb18Zr12O69", "method": "Quenched from the melt with the learned potential PET-MAD, which also gave the vibrations, and relaxed with its cell in r²SCAN (our DFT code). The gap with vibrations is from one snapshot, so its difference from the gap at rest is noisy. A gap is at Γ. It passes over one filled level for every 20 anions, and up to as many empty ones that are spread over fewer than ten atoms. Our DFT code is version 0.2.0, and VASP is version 6.6.1, in our patched build r10. PET-MAD gives forces in two ways, as the gradient of its energy and by a quicker direct prediction, which needn't agree with it. This cell was quenched with the gradient, and the glasses in the method's own check against measurements with the direct forces. The optical permittivity is from r²SCAN in VASP.", "check_against_measurements": {"summary": "Barriers for holes were compared with 18 photoemission values from three groups, mostly of simple oxides on GaN. A change of insulator within one group's values was 0.63 eV off, against 1.03 eV for predicting no change, but among the metal oxides alone it was hardly better than predicting no change. Barriers for electrons failed the same check (1.6 eV off, no better than no change), and oxynitrides, the interface's own dipole and the other properties are unchecked.", "properties": {"barrier for holes": {"bar": "missed, with an error in a change of 0.63 eV, where 0.5 was allowed and predicting no change gives 1.03", "least_change_taken_as_resolved": "0.65 eV"}}, "failed": {"barrier for electrons": "an error in a change of 1.63 eV, against a bar of 0.50 and 1.60 for predicting no change"}}, "known_limit": "Against 12 measured cases on GaN and SiC, ten of this method's conduction edges were within about 0.8 eV, as often high as low. MgO's was about 3 eV too low, and that of an oxide of Al and Ti 1.5 eV too high. So a change in the barrier for electrons between insulators was no better than predicting none.", "caveats": ["By our own rule, a cell is partly crystallised if its cations' strongest Bragg peak is over half a perfect crystal's. Glassy ones have 0.15 to 0.4 of it, and some lie between.", "The hybrid's gaps of these glasses can miss those of real films by about 2 eV either way. Silica's is 9.9 eV against a measured 8.9 (Afanas'ev and Stesmans, 2000), and MgO's barriers on GaN are 2.3 eV for holes and 0.1 for electrons, against a measured 1.2 and 2.8 (Supardan and colleagues, 2019)."], "quench_ps": 14.4, "partly_crystallised": false, "density_g_cm3": 4.236, "optical_permittivity_zz": 4.206, "gap_ev": {"r2scan": 3.527, "hse06": 4.55, "dielectric_dependent_pbe0": 5.205, "dielectric_dependent_pbe0_with_vibrations": 5.045}, "cations": {"Nb": {"anions_around": 5.389, "median_bond_angstrom": 1.946}, "Zr": {"anions_around": 6.5, "median_bond_angstrom": 2.111}}, "largest_force_left_ev_angstrom": 0.029, "structure_from_learned_potential": {"lattice_angstrom": [[11.492, 0.0, 0.0], [0.0, 11.492, 0.0], [0.0, 0.0, 11.492]], "sites_fractional": [["Nb", 0.6777, 0.8814, 0.3096], ["Nb", 0.6114, 0.9945, 0.8381], ["Nb", 0.4139, 0.2478, 0.696], ["Zr", 0.2543, 0.4623, 0.7988], ["Zr", 0.68, 0.2553, 0.2012], ["O", 0.4252, 0.9887, 0.5014], ["O", 0.8977, 0.2357, 0.5536], ["Nb", 0.3988, 0.2903, 0.1422], ["O", 0.2752, 0.8202, 0.5753], ["O", 0.6578, 0.747, 0.189], ["O", 0.1963, 0.5675, 0.35], ["O", 0.7146, 0.9215, 0.9613], ["O", 0.432, 0.8399, 0.0608], ["Nb", 0.2107, 0.7563, 0.7023], ["O", 0.9784, 0.4568, 0.048], ["O", 0.7474, 0.0889, 0.8053], ["O", 0.3114, 0.6102, 0.7152], ["O", 0.3167, 0.637, 0.152], ["O", 0.6262, 0.9585, 0.6554], ["O", 0.0775, 0.668, 0.1457], ["O", 0.9102, 0.5546, 0.8621], ["O", 0.6121, 0.9618, 0.1856], ["Nb", 0.0556, 0.209, 0.9127], ["O", 0.6882, 0.1832, 0.5958], ["Zr", 0.4491, 0.0195, 0.1234], ["O", 0.1592, 0.5794, 0.9171], ["Zr", 0.6742, 0.5184, 0.67], ["Zr", 0.4759, 0.6939, 0.7769], ["O", 0.5477, 0.6582, 0.6157], ["O", 0.1944, 0.8407, 0.0286], ["O", 0.8165, 0.6203, 0.6199], ["O", 0.1314, 0.0667, 0.9216], ["O", 0.3655, 0.9518, 0.2694], ["O", 0.6656, 0.5069, 0.485], ["O", 0.9739, 0.6962, 0.3903], ["Zr", 0.5255, 0.4462, 0.9506], ["Zr", 0.5504, 0.654, 0.4393], ["O", 0.8606, 0.6614, 0.0795], ["O", 0.4218, 0.6094, 0.9376], ["O", 0.8938, 0.2708, 0.8969], ["Zr", 0.8335, 0.605, 0.4375], ["O", 0.0781, 0.6671, 0.6668], ["O", 0.5265, 0.8268, 0.3834], ["O", 0.0424, 0.3928, 0.2847], ["Nb", 0.5845, 0.0662, 0.552], ["Nb", 0.0189, 0.6193, 0.9964], ["Zr", 0.8039, 0.4196, 0.9325], ["O", 0.3259, 0.151, 0.1024], ["Nb", 0.3628, 0.554, 0.288], ["O", 0.6321, 0.3055, 0.3607], ["O", 0.993, 0.7634, 0.9237], ["Nb", 0.9567, 0.3379, 0.1637], ["O", 0.5948, 0.5665, 0.815], ["O", 0.2851, 0.3689, 0.647], ["O", 0.7929, 0.3583, 0.1067], ["O", 0.5628, 0.3808, 0.6459], ["O", 0.3208, 0.7839, 0.8415], ["Zr", 0.1431, 0.2596, 0.6444], ["Zr", 0.9599, 0.5394, 0.6931], ["O", 0.1955, 0.8221, 0.3479], ["O", 0.0865, 0.4213, 0.7083], ["O", 0.1099, 0.2617, 0.4739], ["O", 0.5533, 0.839, 0.8202], ["O", 0.8658, 0.2629, 0.2986], ["O", 0.5104, 0.1261, 0.7425], ["Nb", 0.9621, 0.3175, 0.4317], ["O", 0.0362, 0.2222, 0.0844], ["Nb", 0.1113, 0.6936, 0.3064], ["O", 0.1707, 0.3089, 0.8771], ["O", 0.4129, 0.3682, 0.8181], ["O", 0.5241, 0.5723, 0.2701], ["O", 0.8271, 0.9029, 0.2368], ["O", 0.3425, 0.385, 0.2638], ["O", 0.4626, 0.2231, 0.5283], ["O", 0.9393, 0.465, 0.502], ["O", 0.4373, 0.479, 0.4493], ["O", 0.517, 0.0475, 0.9588], ["O", 0.5587, 0.3551, 0.1095], ["Nb", 0.7307, 0.613, 0.1521], ["Nb", 0.3317, 0.7349, 0.0115], ["Nb", 0.3626, 0.8723, 0.4079], ["O", 0.7167, 0.7348, 0.4125], ["O", 0.0112, 0.1787, 0.7435], ["O", 0.9491, 0.9728, 0.0184], ["O", 0.2787, 0.1576, 0.6936], ["O", 0.6552, 0.3489, 0.8859], ["O", 0.3628, 0.3909, 0.0231], ["O", 0.7953, 0.5331, 0.2818], ["Nb", 0.0828, 0.905, 0.933], ["Nb", 0.8004, 0.9734, 0.0853], ["O", 0.8115, 0.4061, 0.7229], ["Nb", 0.5442, 0.3663, 0.481], ["O", 0.5213, 0.1674, 0.1991], ["Zr", 0.8239, 0.2193, 0.7192], ["O", 0.7667, 0.1252, 0.1149], ["O", 0.6667, 0.0103, 0.4174], ["O", 0.6715, 0.5335, 0.0209], ["O", 0.1225, 0.882, 0.7755], ["O", 0.3767, 0.6873, 0.4018]]}, "structure_after_r2scan": {"lattice_angstrom": [[11.62, -0.263, -0.145], [-0.263, 11.374, 0.13], [-0.145, 0.13, 11.49]], "sites_fractional": [["Nb", 0.6795, 0.9043, 0.3364], ["Nb", 0.6099, 0.0022, 0.8379], ["Nb", 0.4189, 0.2582, 0.704], ["Zr", 0.2677, 0.4695, 0.8067], ["Zr", 0.6894, 0.2455, 0.2029], ["O", 0.4166, 0.0044, 0.4935], ["O", 0.8937, 0.2149, 0.5371], ["Nb", 0.4142, 0.2821, 0.1472], ["O", 0.2721, 0.8349, 0.5766], ["O", 0.7706, 0.7773, 0.1412], ["O", 0.1962, 0.5617, 0.3507], ["O", 0.718, 0.9361, 0.9586], ["O", 0.4228, 0.828, 0.055], ["Nb", 0.2065, 0.7625, 0.7006], ["O", 0.0028, 0.4359, 0.0394], ["O", 0.7459, 0.0959, 0.7944], ["O", 0.3024, 0.6192, 0.7056], ["O", 0.309, 0.6207, 0.1465], ["O", 0.6163, 0.9715, 0.6512], ["O", 0.0523, 0.6564, 0.1518], ["O", 0.9437, 0.5386, 0.8459], ["O", 0.6085, 0.9265, 0.1931], ["Nb", 0.0585, 0.2079, 0.908], ["O", 0.6779, 0.2084, 0.5879], ["Zr", 0.4553, 0.0087, 0.122], ["O", 0.1674, 0.5938, 0.9228], ["Zr", 0.6715, 0.5191, 0.6937], ["Zr", 0.4707, 0.6995, 0.7718], ["O", 0.5486, 0.6543, 0.6231], ["O", 0.1868, 0.8253, 0.0276], ["O", 0.8165, 0.6168, 0.6212], ["O", 0.1158, 0.0594, 0.9175], ["O", 0.3706, 0.9356, 0.2657], ["O", 0.6642, 0.5099, 0.4937], ["O", 0.9735, 0.6842, 0.3985], ["Zr", 0.5274, 0.4614, 0.9601], ["Zr", 0.5423, 0.66, 0.4465], ["O", 0.8388, 0.5746, 0.025], ["O", 0.3962, 0.5934, 0.9168], ["O", 0.8987, 0.2584, 0.8906], ["Zr", 0.8197, 0.6063, 0.4378], ["O", 0.075, 0.6736, 0.6531], ["O", 0.5281, 0.8375, 0.4186], ["O", 0.0427, 0.3821, 0.2793], ["Nb", 0.5694, 0.0827, 0.5516], ["Nb", 0.0248, 0.6082, 0.9942], ["Zr", 0.8319, 0.4129, 0.9227], ["O", 0.3377, 0.1423, 0.103], ["Nb", 0.3583, 0.5483, 0.2898], ["O", 0.6208, 0.3141, 0.3518], ["O", 0.9728, 0.7517, 0.9348], ["Nb", 0.9611, 0.3189, 0.1564], ["O", 0.5945, 0.5932, 0.829], ["O", 0.2982, 0.3801, 0.6549], ["O", 0.8022, 0.3468, 0.0959], ["O", 0.5575, 0.3893, 0.6535], ["O", 0.3179, 0.7875, 0.8389], ["Zr", 0.1537, 0.2687, 0.6445], ["Zr", 0.9673, 0.5333, 0.6745], ["O", 0.1903, 0.8157, 0.3459], ["O", 0.101, 0.4301, 0.7002], ["O", 0.1076, 0.2702, 0.4769], ["O", 0.5474, 0.8476, 0.8195], ["O", 0.8613, 0.257, 0.2944], ["O", 0.5124, 0.1341, 0.7486], ["Nb", 0.9602, 0.3142, 0.4271], ["O", 0.036, 0.2038, 0.0811], ["Nb", 0.1049, 0.6839, 0.3107], ["O", 0.1769, 0.3137, 0.8773], ["O", 0.4208, 0.3726, 0.8285], ["O", 0.5125, 0.5963, 0.2772], ["O", 0.8234, 0.9405, 0.2832], ["O", 0.3572, 0.3787, 0.2653], ["O", 0.4578, 0.2315, 0.5348], ["O", 0.9291, 0.4591, 0.4946], ["O", 0.44, 0.4784, 0.4514], ["O", 0.5228, 0.0479, 0.9628], ["O", 0.572, 0.3418, 0.0985], ["Nb", 0.7387, 0.6196, 0.136], ["Nb", 0.3191, 0.7219, 0.0036], ["Nb", 0.3602, 0.8713, 0.4121], ["O", 0.711, 0.7389, 0.4019], ["O", 0.0184, 0.1881, 0.7367], ["O", 0.9481, 0.9522, 0.042], ["O", 0.2822, 0.164, 0.6987], ["O", 0.6682, 0.4022, 0.8782], ["O", 0.3723, 0.3873, 0.0331], ["O", 0.7826, 0.5417, 0.2758], ["Nb", 0.0708, 0.8939, 0.9417], ["Nb", 0.7977, 0.9524, 0.098], ["O", 0.8173, 0.3987, 0.717], ["Nb", 0.5507, 0.3709, 0.4802], ["O", 0.5321, 0.1527, 0.2025], ["Zr", 0.8271, 0.2183, 0.7012], ["O", 0.7626, 0.1078, 0.1262], ["O", 0.652, 0.044, 0.4145], ["O", 0.5976, 0.5855, 0.0689], ["O", 0.113, 0.8697, 0.7876], ["O", 0.3714, 0.6905, 0.4077]]}, "run_times": ["r²SCAN and HSE06 on the channel's crystal in our DFT code (4 atoms): 11 s on 16 vCPUs (Intel Xeon).", "melt and quench of the insulator on the channel with PET-MAD, 10 runs (276 atoms): 976 to 2,521 s each on 16 vCPUs (AMD EPYC, Intel Xeon).", "r²SCAN relaxation of the stack in our DFT code, 10 runs (366 atoms): 465 to 1,116 s each on 16 vCPUs (Intel Xeon).", "melt, quench and vibrations of the glass with PET-MAD, on its energy's gradient, 6 runs (99 atoms): 1,923 to 4,288 s each on 4 vCPUs (AMD EPYC, Intel Xeon).", "r²SCAN relaxation of the glass in our DFT code, 6 runs (99 atoms): 137 to 793 s each on 16 vCPUs (AMD EPYC).", "levels of the glass in our DFT code, once with HSE06 and twice with dielectric-dependent PBE0, 6 runs (99 atoms): 227 to 463 s each on 16 vCPUs (AMD EPYC)."]}